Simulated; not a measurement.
{"formula": "CrNi15Ge4", "space_group": "P4/mmm", "property": "magnetocrystalline anisotropy and orbital moments", "method": {"name": "r²SCAN with spin–orbit coupling, in the projected form, by second variation, summed by tetrahedra", "program": "dft", "known_error": "On 20 ferromagnetic metals in our tests, given their measured structures and orders, it had the measured easy direction for 16 and the anisotropy constant within a factor of two for 10, but another order can reverse its sign. r²SCAN has no unique form for spins that can tilt. On 60 random magnets with small cells, in the DFT code but with smearing, older PAW data and coarser k-meshes, the spin–orbit part in its multicollinear form, which we trust less, differed from the projected form's by a median of 21%, and had the other sign for 6. In the projected form, second variation came within 10% of self-consistent runs for 56 of the 58 of those that had both."}, "notes": ["The anisotropy is for 0 K, and includes the dipolar energy. We haven't tested the orbital moments against measurements.", "An element's sites are numbered as they come in the structure.", "The remaining notes are on the crystal's structure and ground state.", "r²SCAN puts the magnetic metals Cr, Fe and Co too low in energy beside many of their compounds, so one that has been made can seem unstable, most of all where that element is among its competing phases.", "r²SCAN can give a metal moments that are too large, or that the real one lacks, and can choose the wrong order."], "caution": "Some of these results are doubtful; see the notes after them.", "structure": {"cell": {"a": 3.532, "c": 17.63}, "sites": [["Cr", "1a", 0, 0, 0], ["Ni", "1c", 0.5, 0.5, 0], ["Ni", "2e", 0, 0.5, 0.5], ["Ni", "2h", 0.5, 0.5, 0.1996], ["Ni", "2h", 0.5, 0.5, 0.3996], ["Ni", "4i", 0, 0.5, 0.0989], ["Ni", "4i", 0, 0.5, 0.2994], ["Ge", "2g", 0, 0, 0.1998], ["Ge", "2g", 0, 0, 0.4]], "relaxed_in": "r²SCAN", "starting_structure": "a calculated one from the Alexandria database"}, "values": {"anisotropy_constant_MJ_per_m3": -0.061, "anisotropy_energy_meV_per_magnetic_atom": -0.083, "easy_plane_at_right_angles_to": "c", "direction_is_clear_of_the_k_point_error": true, "spin_magnetisation_T": 0.09, "orbital_moments_μB": {"spins along c": {"Cr": -0.004, "Ni2": 0.006, "Ni3": 0.006, "Ni4": 0.001, "Ni5": 0.013}, "spins along a": {"Cr": 0.004, "Ni2": 0.003, "Ni3": 0.006, "Ni4": 0.002, "Ni5": 0.014}}}, "ground_state": {"method": "r²SCAN", "program": "dft", "energy_above_hull_meV_per_atom": 11, "magnetic_order": "ferromagnetic", "kind_of_order_is_decided_in_this_method": false}, "notes_on_the_results": {"notes": ["Spin–orbit coupling is added to the collinear state by second variation. In r²SCAN the spin moments within atomic spheres are Cr 2.27, Ni2 −0.07, Ni3 −0.05, Ni4 −0.03, Ni5 −0.13 μB.", "The spins lie in the plane at right angles to c. Along c they cost 0.083 meV per magnetic atom more, so K = −0.061 MJ/m³, to within about 0.020 from the k-points and how they are summed.", "In meV per magnetic atom, the energy along a less that along c is made of +0.0110 from spin–orbit coupling in second variation with smearing, −0.0547 from removing the smearing and −0.0394 from the dipolar fields between the atoms (without a sample's shape). Half the change in each element's spin–orbit energy is Cr +0.0731, Ni −0.0791, Ge +0.0147. That splits what two elements cause together equally between them, and would add up to the first part if second order were exact. The shares leave out what removing the smearing adds, so they are at best a rough guide to which element causes the anisotropy.", "Orbital moments are means over a site's atoms, projected on orthogonalised (Löwdin) atomic orbitals, in second variation, and positive where parallel to the atom's spin.", "The anisotropy field 2|K|/M would be 1.73 T, but no field, magnetic hardness or energy product is given as a value where μ₀M is under 0.2 T.", "The elements' parts nearly cancel, so second variation may be far off a self-consistent result.", "The dipolar part is summed over the spin density of the run without spin–orbit coupling. It leaves out each atom's field on itself, taking an atom to be all the points that lie nearest to it.", "In its projected form, r²SCAN sees the spin density only along the direction that is being tested, so a tilt of the spins away from that direction has no exchange field.", "The finest k-mesh has 2,904 points. The directions' energies are summed on it by tetrahedra, which have no smearing but converge more slowly with the k-mesh. The density, the spin and orbital moments and the elements' shares have a Gaussian smearing of 0.1 eV. The PAW data and the cutoff, of 528 eV, are the defaults of the DFT code.", "The remaining notes are on the crystal's structure and ground state.", "The magnetic order is undecided, since the lowest states are too close to rank with confidence."]}, "run_times": {"this_property": ["r²SCAN single point (20 atoms, 363 k-points, spin-polarised): 71 s on 8 vCPUs (Intel Xeon).", "NumPy and SciPy, dipolar sum over the spin density: 9 s on 8 vCPUs (Intel Xeon).", "r²SCAN single point with force-theorem magnetic anisotropy, continued from the converged state (20 atoms, 363 k-points, 2,904-point k-mesh for the non-self-consistent bands, spin-polarised): 9.7 min on 8 vCPUs (Intel Xeon).", "Together these used 88 vCPU-minutes."]}}